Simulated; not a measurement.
{"formula": "ScZrN2", "space_group": "P4/mmm", "property": "orbital make-up of the electronic states", "method": {"name": "r²SCAN, with Löwdin's projections of the states", "program": "our DFT code", "known_error": "In our tests on 61 crystals, our DFT code and VASP agreed within 0.05 eV on a centre and 1 point on a share nine times in ten, but another choice of orbitals often changes a share by 10 to 60% of itself, and typically moves a centre by 0.1 eV, or by 0.3 for an early metal's d and 0.7 for a metal's p."}, "notes": ["Our DFT code projects the states on free atoms' orbitals, made orthogonal by Löwdin's method, and our own script averages over energy, so counts and shares are approximate.", "A shell's centre is the mean energy of the middle 80% of its filled states, over all its element's atoms, and its marks are the means around their 10% and 90% points. Its count includes its share of the bonds, so a formally empty shell has one too.", "What a shell has below the lowest energy that is counted, as in the 2s bands of N, O and F, is left out, so its count can be short.", "Energies are from the Fermi level, and states are counted down to −12 eV. A shell may have gaps between its marks, so its centre is a mean and needn't be a level. Weight in a distant band can pull a mark far out, and the centre too.", "Densities of states are of both spins, and are converged to about 5%, except beside narrow peaks and in dips. Those at the Fermi level are averaged over about 0.1 eV, so beside a steep edge they take in its tail.", "The rest of the states lies in shells that aren't named, such as most elements' outer s, or in no orbital, as between the atoms. Most metals' empty p shells aren't projected on, so their neighbours' counts and shares take in part of that weight.", "The d shell of Sc is wide enough to take in part of the neighbours' states, so its weight in the filled states and at the Fermi level can be too high."], "structure": {"cell": {"a": 3.213, "c": 4.532}, "sites": [["Sc", "1a", 0, 0, 0], ["Zr", "1d", 0.5, 0.5, 0.5], ["N", "1b", 0, 0, 0.5], ["N", "1c", 0.5, 0.5, 0]], "relaxed_in": "r²SCAN", "starting_structure": "a calculated one, made by putting other elements into a structure from the Materials Project or the Crystallography Open Database and relaxing it with the learned potential PET-OMat"}, "values": {"filled_shells": {"Sc 3d": {"electrons_per_atom": 1.5, "centre_eV": -4.12, "lower_mark_eV": -6.0, "upper_mark_eV": -0.8}, "Zr 4d": {"electrons_per_atom": 2.3, "centre_eV": -4.4, "lower_mark_eV": -6.4, "upper_mark_eV": -0.7}, "N 2p": {"electrons_per_atom": 4.2, "centre_eV": -4.74, "lower_mark_eV": -6.2, "upper_mark_eV": -3.4}}, "states_at_the_fermi_level_per_eV_per_atom": 0.21, "mean_states_per_eV_per_atom_in_ranges_from_the_fermi_level": {"−1.5 to 0 eV": 0.14, "−0.3 to 0 eV": 0.19, "0 to 0.3 eV": 0.23, "0 to 1.5 eV": 0.33}, "shares_at_the_fermi_level_percent": {"Zr 4d": 47, "Sc 3d": 34, "N 2p": 17, "the rest": 3}, "states_at_the_fermi_level_per_eV_per_atom_of_its_element": {"Sc 3d": 0.29, "Zr 4d": 0.4, "N 2p": 0.073}}, "ground_state": {"method": "r²SCAN", "program": "our DFT code", "energy_above_hull_meV_per_atom": 0, "magnetic_order": "none"}, "notes_on_the_results": {"notes": ["Within 1.5 eV of the Fermi level the density of states, per eV and atom and averaged over about 0.1 eV, is highest (0.45) at the upper end of that range. Within 1.5 eV of the Fermi level it is lowest (0.080) at the lower end of that range."]}, "run_times": {"this_property": ["Our DFT code, r²SCAN single point with density of states (4 atoms, 968 k-points, 6,000-point k-mesh for the density of states): 15 s on 4 vCPUs (AMD EPYC)."]}}